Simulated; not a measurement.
{"formula": "BiMgCo3O8", "space_group": "R-3m", "property": "band gap under pressure", "method": {"name": "r²SCAN+U (U = 2.3 eV on Co), from cells of slightly less and more volume with the shape and atoms relaxed, at 0 K", "program": "dft", "known_error": "In our tests of r²SCAN on nine mostly stiff crystals without moments, the gap's dE/d ln V was on average 1.0 eV from the measured one and its dE/dP 7 meV per GPa, though a soft crystal's error per GPa can be many times that."}, "notes": ["The slopes leave out spin–orbit coupling, which can change them.", "The remaining notes are on the crystal's structure and ground state.", "In a compound of low-spin Fe, Co or Ni without moments, the gap in r²SCAN+U can be too wide as well as too narrow."], "caution": "The crystal's structure or ground state is in some doubt; see the notes after the results.", "structure": {"cell": {"a": 5.706, "c": 15.498}, "sites": [["Bi", "3a", 0, 0, 0], ["Mg", "3b", 0, 0, 0.5], ["Co", "9d", 0.5, 0, 0.5], ["O", "6c", 0, 0, 0.229], ["O", "18h", 0.1552, 0.8448, 0.0993]], "relaxed_in": "r²SCAN+U (U = 2.3 eV on Co)", "starting_structure": "a calculated one from the Materials Project"}, "values": {"gap_slope_with_pressure_meV_per_GPa": 32.6, "gap_slope_with_log_volume_eV": -4.19, "least_direct_gap_slope_with_log_volume_eV": -5.7, "hydrostatic_bulk_modulus_GPa": 129}, "ground_state": {"method": "r²SCAN+U", "program": "dft", "energy_above_hull_meV_per_atom": 86, "band_gap_eV": 0.29, "band_gap_with_spin_orbit_eV": 0.3, "magnetic_order": "none"}, "notes_on_the_results": {"notes": ["With 1% less and more volume (steps of 0.01 in ln V), and the shape and atoms relaxed, the pressure changes by +1.31 and −1.26 GPa, which is a bulk modulus of 129 GPa. Each 1% of volume changes a by 0.28% and c by 0.45%.", "The r²SCAN+U gap changes by +43 meV when squeezed and by −41 meV when stretched, so dE/d ln V is −4.19 eV and dE/dP is 32.6 meV per GPa.", "The least direct gap changes by +58 meV when squeezed and by −56 meV when stretched, so its dE/d ln V is −5.70 eV and its dE/dP is 44.3 meV per GPa.", "The remaining notes are on the crystal's structure and ground state.", "Learned potentials relaxed some other structures of this formula and put them higher, and DFT didn't calculate them, so one may still be lower."]}, "run_times": {"this_property": ["r²SCAN+U relaxation in a fixed cell, 5 runs (13 atoms, 320 k-points): from 7 s (1 step) to 13 s (4 steps) on 16 vCPUs (AMD EPYC), summing to 46 s.", "r²SCAN+U single point with band energies, 3 runs (13 atoms, 320 k-points, bands at 95 k-points): 7 to 10 s each on 16 vCPUs (AMD EPYC), summing to 27 s.", "Together these used 19 vCPU-minutes."]}}